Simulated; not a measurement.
{"formula": "Ti8CoCu3", "space_group": "P4/mmm", "property": "magnetocrystalline anisotropy and orbital moments", "method": {"name": "r²SCAN with spin–orbit coupling, in the projected form, by second variation, summed by tetrahedra", "program": "dft", "known_error": "On 20 ferromagnetic metals in our tests, given their measured structures and orders, it had the measured easy direction for 16 and the anisotropy constant within a factor of two for 10, but another order can reverse its sign. r²SCAN has no unique form for spins that can tilt. On 60 random magnets with small cells, in the DFT code but with smearing, older PAW data and coarser k-meshes, the spin–orbit part in its multicollinear form, which we trust less, differed from the projected form's by a median of 21%, and had the other sign for 6. In the projected form, second variation came within 10% of self-consistent runs for 56 of the 58 of those that had both."}, "notes": ["The anisotropy is for 0 K, and includes the dipolar energy. We haven't tested the orbital moments against measurements.", "An element's sites are numbered as they come in the structure.", "The remaining notes are on the crystal's structure and ground state.", "r²SCAN puts the magnetic metals Cr, Fe and Co too low in energy beside many of their compounds, so one that has been made can seem unstable, most of all where that element is among its competing phases.", "r²SCAN can give a metal moments that are too large, or that the real one lacks, and can choose the wrong order."], "caution": "The crystal's structure or ground state is in some doubt; see the notes after the results.", "values": {"anisotropy_constant_MJ_per_m3": -0.013, "anisotropy_energy_meV_per_magnetic_atom": -0.015, "easy_plane_at_right_angles_to": "c", "direction_is_clear_of_the_k_point_error": true, "orbital_moments_μB": {"spins along c": {"Ti3": -0.006, "Co": 0.037}, "spins along a": {"Ti3": -0.006, "Co": 0.039}}}, "structure": {"cell": {"a": 2.947, "c": 20.743}, "sites": [["Ti", "2g", 0, 0, 0.1633], ["Ti", "2g", 0, 0, 0.3276], ["Ti", "2h", 0.5, 0.5, 0.0731], ["Ti", "2h", 0.5, 0.5, 0.4181], ["Co", "1a", 0, 0, 0], ["Cu", "1b", 0, 0, 0.5], ["Cu", "2h", 0.5, 0.5, 0.2455]], "relaxed_in": "r²SCAN", "starting_structure": "a calculated one, made by putting other elements into a structure from the Materials Project or the Crystallography Open Database and relaxing it with the learned potential PET-OMat"}, "ground_state": {"method": "r²SCAN", "program": "dft", "energy_above_hull_meV_per_atom": 6, "magnetic_order": "antiferromagnetic", "kind_of_order_is_decided_in_this_method": false}, "notes_on_the_results": {"notes": ["In the calculated order, spins are parallel out to 20.63 Å, and opposed in all of the Co–Co pairs at 20.74 Å and in none at 20.84 Å. The real crystal's pattern can be another.", "Spin–orbit coupling is added to the collinear state by second variation. In r²SCAN the spin moments within atomic spheres are Ti1 ±0.03, Ti3 ±0.13, Co ±1.20 μB.", "The spins lie in the plane at right angles to c. Along c they cost 0.0145 meV per magnetic atom more, so K = −0.0129 MJ/m³, to within about 0.0002 from the k-points and how they are summed.", "In meV per magnetic atom, the energy along a less that along c is made of −0.0056 from spin–orbit coupling in second variation with smearing, +0.0004 from removing the smearing and −0.0093 from the dipolar fields between the atoms (without a sample's shape). Half the change in each element's spin–orbit energy is Ti −0.0014, Co −0.0038, Cu −0.0008. That splits what two elements cause together equally between them, and would add up to the first part if second order were exact.", "Orbital moments are means over a site's atoms, projected on orthogonalised (Löwdin) atomic orbitals, in second variation, and positive where parallel to the atom's spin.", "The dipolar part is summed over the spin density of the run without spin–orbit coupling. It leaves out each atom's field on itself, taking an atom to be all the points that lie nearest to it. With touching spheres as the atoms, it would be −0.0085 meV per magnetic atom, in place of −0.0093.", "In its projected form, r²SCAN sees the spin density only along the direction that is being tested, so a tilt of the spins away from that direction has no exchange field.", "The finest k-mesh has 1,352 points. The directions' energies are summed on it by tetrahedra, which have no smearing but converge more slowly with the k-mesh. The density, the spin and orbital moments and the elements' shares have a Gaussian smearing of 0.1 eV. The PAW data and the cutoff, of 561 eV, are the defaults of the DFT code.", "The remaining notes are on the crystal's structure and ground state.", "The magnetic order is undecided, since the lowest states are too close to rank with confidence."]}, "run_times": {"this_property": ["r²SCAN single point (24 atoms, 169 k-points, spin-polarised): 41 s on 8 vCPUs (Intel Xeon).", "NumPy and SciPy, dipolar sum over the spin density: 9 s on 8 vCPUs (Intel Xeon).", "r²SCAN single point with force-theorem magnetic anisotropy, continued from the converged state, 2 runs (24 atoms, 169 k-points, spin-polarised): 1.7 min and 7.0 min (1,352-point k-mesh for the non-self-consistent bands) on 8 vCPUs (Intel Xeon).", "Together these used 77 vCPU-minutes."]}}